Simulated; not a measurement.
{"formula": "Sr5Mg4In", "space_group": "P4/mmm", "property": "Bader charges", "method": {"name": "r²SCAN, with Bader's analysis of the density", "program": "our DFT code", "known_error": "In our tests on over 100 crystals, our DFT code's and VASP's mean charges of an element differed by 0.01 e in the median, and by about 0.3 e at most, in perchlorates, where our DFT code's match a calculation with all the electrons."}, "notes": ["Sites are numbered by element in the order of the structure's list, and are given only where an element's atoms differ by 0.05 e or more.", "A Bader charge is not an oxidation state: in a salt it's usually smaller, and in an alloy it also counts how the atoms share the space.", "Our own script averages the atoms' charges, and gives any maximum of the density on a bond between two like atoms of a non-metal or metalloid to those atoms.", "Electrons between the atoms, as in an electride, count as an atom's unless the density has a maximum there."], "structure": {"cell": {"a": 4.14, "c": 21.092}, "sites": [["Sr", "1a", 0, 0, 0], ["Sr", "2g", 0, 0, 0.2038], ["Sr", "2g", 0, 0, 0.4072], ["Mg", "2h", 0.5, 0.5, 0.1012], ["Mg", "2h", 0.5, 0.5, 0.3049], ["In", "1d", 0.5, 0.5, 0.5]], "relaxed_in": "r²SCAN", "starting_structure": "a calculated one from the Alexandria database"}, "values": {"mean_charges_e": {"Sr": 1.17, "Mg": -1.07, "In": -1.55}, "charges_of_unlike_sites_e": {"Sr1": 1.13, "Sr2": 1.14, "Sr3": 1.22, "Mg1": -1.13, "Mg2": -1.02}, "mean_basin_volumes_Å3": {"Sr": 24.9, "Mg": 47.0, "In": 49.2}}, "ground_state": {"method": "r²SCAN", "program": "our DFT code", "energy_above_hull_meV_per_atom": 54, "magnetic_order": "none"}, "run_times": {"this_property": ["Our DFT code, r²SCAN single point with Bader charges (10 atoms, 288 k-points): 24 s on 4 vCPUs (AMD EPYC)."]}}